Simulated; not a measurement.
{"formula": "LiBaP", "space_group": "P6_3/mmc", "property": "band gap", "method": {"name": "HSE06, without phonons or spin–orbit coupling, but for the values that name the coupling", "program": "dft", "known_error": "In our tests on 150 semiconductors to which it gave 1 to 4 eV, HSE06 missed the measured gap by 0.3 eV on average, and was up to about 1 eV too narrow in ionic ones."}, "structure": {"cell": {"a": 4.501, "c": 8.673}, "sites": [["Li", "2c", "1/3", "2/3", 0.25], ["Ba", "2a", 0, 0, 0], ["P", "2d", "1/3", "2/3", 0.75]], "relaxed_in": "r²SCAN+rVV10", "starting_structure": "a calculated one from the Materials Project"}, "values": {"band_gap_eV": 1.68, "gap_type": "direct", "valence_top_at": "Γ", "conduction_bottom_at": "Γ", "least_direct_gap_eV": 1.68, "band_gap_with_spin_orbit_eV": 1.66}, "ground_state": {"method": "r²SCAN+rVV10", "program": "dft", "energy_above_hull_meV_per_atom": 0, "band_gap_eV": 1.32, "magnetic_order": "none"}, "notes_on_the_results": {"notes": ["The conduction bands are as low at M, to within 0.01 eV.", "The gap with spin–orbit coupling is HSE06's, less the 0.02 eV that the coupling takes from the gap in r²SCAN on this structure."]}, "run_times": {"this_property": ["HSE06 single point with band energies (6 atoms, 108 k-points, bands at 2 k-points): 11 s on 16 vCPUs (AMD EPYC).", "r²SCAN single point, 2 runs (6 atoms): 4 s (75 k-points) and 6 s (320 k-points) on 4 vCPUs (AMD EPYC).", "r²SCAN single point with band energies, 2 runs (6 atoms, 75 k-points): 5 s (bands at 18 k-points) and 7 s (bands at 56 k-points) on 4 vCPUs (AMD EPYC).", "r²SCAN+SOC single point with band energies (6 atoms, 75 k-points, with a search for the band edges over many further k-points): 5 s on 16 vCPUs (AMD EPYC).", "Together these used 5.7 vCPU-minutes.", "Of these, the runs added for a study of the band edges with spin–orbit coupling (methods run: r²SCAN, r²SCAN+SOC) used 2.8 vCPU-minutes.", "A calculation may also rest on runs that weren't added for it."]}}